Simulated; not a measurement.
{"formula": "Li2UBr6", "space_group": "C2/m", "property": "Bader charges", "method": {"name": "r²SCAN+U (U = 1 eV on uranium), with Bader's analysis of the density", "program": "our DFT code", "known_error": "In our tests on over 100 crystals, our DFT code's and VASP's mean charges of an element differed by 0.01 e in the median, and by about 0.3 e at most, in perchlorates, where our DFT code's match a calculation with all the electrons."}, "notes": ["A Bader charge is not an oxidation state: in a salt it's usually smaller, and in an alloy it also counts how the atoms share the space.", "Our own script averages the atoms' charges, and gives any maximum of the density on a bond between two like atoms of a non-metal or metalloid to those atoms.", "The values leave out spin–orbit coupling.", "The remaining notes are on the crystal's structure and ground state.", "The ground state's moments on uranium are the spins alone, without the orbital moments that spin–orbit coupling brings. The real moments on uranium, and their order, may be quite different, or they may vanish.", "In our tests on UO₂, CeO₂ and CeF₃, the gap in r²SCAN+U was about 1 to 3 eV too narrow (against the measured gaps in Chen and Kaltsoyannis, J. Phys. Chem. C 126, 11426, 2022; Lukens et al., Chemical Science, 2023; and Itoh et al., Journal of Luminescence, 2009).", "With spin–orbit coupling a gap in r²SCAN+U is usually too narrow, so it needn't be nearer the real one than the gap without.", "r²SCAN+U can choose the wrong magnetic order, or give one to a crystal that really has none."], "caution": "The crystal's structure or ground state is in some doubt; see the notes after the results.", "structure": {"cell": {"a": 7.007, "b": 11.881, "c": 6.995, "beta": 110.96}, "sites": [["Li", "4g", 0, 0.1566, 0], ["U", "2c", 0, 0, 0.5], ["Br", "4i", 0.24, 0, 0.2535], ["Br", "8j", 0.2315, 0.1655, 0.7641]], "relaxed_in": "r²SCAN+U (U = 1 eV on uranium)", "starting_structure": "a calculated one from the Open Quantum Materials Database"}, "values": {"mean_charges_e": {"Li": 0.92, "U": 2.27, "Br": -0.68}, "mean_basin_volumes_Å3": {"Li": 4.0, "U": 20.2, "Br": 40.0}}, "ground_state": {"method": "r²SCAN+U", "program": "our DFT code", "energy_above_hull_meV_per_atom": 22, "magnetic_order": "ferromagnetic", "kind_of_order_is_decided_in_this_method": false}, "notes_on_the_results": {"notes": ["The remaining notes are on the crystal's structure and ground state.", "The crystal lies 22 meV per atom above another structure of this formula, one from the Materials Project in space group P-31c.", "The magnetic order is undecided, since the lowest states are too close to rank with confidence.", "The gap depends on the order: in r²SCAN+U and on the same k-points, another state, with opposed spins and no net moment, has a gap that is 0.14 eV wider."]}, "run_times": {"this_property": ["Our DFT code, r²SCAN+U single point with Bader charges (9 atoms, 160 k-points, spin-polarised): 44 s on 16 vCPUs (AMD EPYC)."]}}